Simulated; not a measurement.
{"formula": "WNi3Pt4", "space_group": "I4/mmm", "property": "magnetic moments under pressure", "method": {"name": "r²SCAN, from cells of slightly less and more volume with the shape and atoms relaxed, at 0 K", "program": "dft", "known_error": "In our tests of r²SCAN on three strongly magnetic metals, the net moment's fall with pressure was within 12% of the measured one in two of them, but three times too small in YFe₂, and in 29 crystals whose d ln m/d ln V was 1 or more, another meta-GGA found no magnetic order in half, and typically differed by a factor of two in the rest."}, "notes": ["The values leave out spin–orbit coupling.", "The remaining notes are on the crystal's structure and ground state.", "r²SCAN can give a metal moments that are too large, or that the real one lacks, and can choose the wrong order."], "caution": "Some of these results are doubtful; see the notes after them.", "structure": {"cell": {"a": 3.842, "c": 14.803}, "sites": [["W", "2a", 0, 0, 0], ["Ni", "2b", 0, 0, 0.5], ["Ni", "4e", 0, 0, 0.2536], ["Pt", "8g", 0, 0.5, 0.1249]], "relaxed_in": "r²SCAN", "starting_structure": "a calculated one from the Alexandria database"}, "values": {"log_moment_slope_with_log_volume": 2.78, "hydrostatic_bulk_modulus_GPa": 249}, "ground_state": {"method": "r²SCAN", "program": "dft", "energy_above_hull_meV_per_atom": 42, "magnetic_order": "antiferromagnetic", "kind_of_order_is_decided_in_this_method": false}, "notes_on_the_results": {"notes": ["With 2% less and more volume (steps of 0.02 in ln V), and the shape and atoms relaxed, in the same magnetic order, the pressure changes by +5.24 and −4.70 GPa, which is a bulk modulus of 249 GPa. Each 1% of volume changes a by 0.31% and c by 0.39%.", "The integral of the spin density's size, which is 0.28 μB per atom, changes by −5.64% when squeezed and by +5.46% when stretched, so d ln m/d ln V is 2.78.", "Its elastic constants didn't settle whether the structure is mechanically stable, and these results are for it with its symmetry kept.", "The remaining notes are on the crystal's structure and ground state.", "The magnetic order is undecided, since the lowest states are too close to rank with confidence."]}, "run_times": {"this_property": ["r²SCAN relaxation in a fixed cell, 5 runs (16 atoms, 392 k-points, spin-polarised): from 35 s (2 steps) to 84 s (3 steps) on 16 vCPUs, summing to 4.4 min."]}}